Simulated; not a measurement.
{"material": "amorphous Zr₅₀Bi₃₇Ti₁₃ oxide", "nominal_atomic_percent": {"Bi": 13.14, "O": 64.48, "Ti": 4.62, "Zr": 17.76}, "how_its_cells_were_made": "The learned potential PET-MAD-S 1.6 cooled 6 melts of about 101 atoms (starting temperature 3600 to 4400 K) at 78 to 270 K/ps, with its pressure corrected to DFT's, to 45% of their starting temperature, and then to 300 K in a few ps. VASP, in r²SCAN+rVV10 without spin, then relaxed each glass's atoms and volume at 0 K. Springs kept the hot anions from pairing. So fast a quench leaves more disorder than a real glass has, and the composition may really crystallise or unmix.", "cell": "Number 4 of 6. One cell's values scatter about the glass's.", "atoms_in_the_cell": {"Bi": 14, "O": 67, "Ti": 5, "Zr": 18}, "structure": {"method": "A learned potential's quench, last relaxed in r²SCAN+rVV10 by our DFT code.", "cubic_cell_side_angstrom": 11.264, "positions_angstrom": {"Bi": [[5.13, 10.98, 4.19], [10.78, 7.99, 0.64], [0.45, 1.17, 7.84], [9.64, 5.47, 7.37], [8.52, 2.1, 9.14], [4.47, 3.33, 3.14], [1.12, 5.65, 3.06], [10.79, 8.97, 6.06], [4.37, 6.89, 1.24], [5.67, 5.56, 7.77], [5.75, 7.01, 4.46], [3.35, 9.32, 7.19], [11.05, 0.43, 0.42], [3.49, 3.11, 6.53]], "O": [[9.16, 4.38, 0.63], [2.39, 7.44, 0.08], [0.23, 9.42, 10.42], [1.45, 3.38, 6.99], [6.86, 10.75, 6.29], [0.51, 4.68, 1.19], [1.9, 0.31, 10.25], [2.98, 10.87, 3.84], [4.62, 0.91, 5.83], [1.77, 9.63, 1.46], [2.86, 2.66, 4.58], [10.81, 1.14, 2.78], [8.23, 6.99, 1.36], [4.12, 10.41, 10.76], [6.1, 8.46, 2.89], [6.3, 3.15, 0.99], [9.59, 1.13, 7.46], [5.45, 1.41, 2.97], [3.34, 7.5, 3.0], [3.5, 4.8, 0.83], [9.08, 1.63, 1.05], [10.2, 5.41, 3.03], [9.15, 8.4, 10.5], [0.48, 10.34, 4.0], [3.59, 5.32, 6.08], [1.46, 4.33, 9.96], [6.93, 11.04, 0.66], [5.8, 3.64, 4.84], [4.11, 5.54, 9.49], [7.74, 10.98, 3.02], [2.2, 8.07, 5.53], [6.16, 3.87, 9.01], [10.14, 3.44, 8.8], [0.87, 5.29, 5.26], [7.75, 5.7, 3.91], [0.41, 3.27, 3.63], [9.71, 9.98, 1.4], [7.37, 7.89, 5.54], [3.66, 2.57, 10.67], [3.5, 1.02, 8.15], [8.92, 5.64, 9.55], [2.82, 8.39, 9.0], [9.19, 8.6, 7.54], [5.65, 0.98, 9.65], [0.02, 2.63, 0.19], [9.84, 3.76, 5.84], [7.68, 4.96, 6.72], [6.5, 8.54, 0.02], [0.15, 10.24, 7.77], [4.97, 8.14, 6.52], [5.57, 5.51, 2.54], [6.73, 7.28, 8.65], [5.31, 9.98, 8.25], [9.43, 10.54, 5.42], [7.21, 1.88, 7.25], [7.75, 10.27, 8.95], [0.53, 1.46, 5.59], [9.05, 8.61, 3.36], [9.93, 6.85, 5.49], [0.42, 7.66, 3.23], [1.41, 6.46, 7.77], [0.1, 6.5, 10.26], [6.42, 5.59, 0.01], [2.21, 2.0, 1.98], [8.22, 3.36, 2.88], [9.99, 0.47, 9.82], [8.26, 1.73, 4.76]], "Ti": [[3.64, 0.88, 9.94], [9.29, 6.83, 3.86], [8.36, 0.65, 6.13], [2.08, 6.32, 6.15], [0.31, 3.41, 5.46]], "Zr": [[2.15, 6.27, 9.66], [6.14, 10.25, 10.25], [9.76, 10.71, 3.37], [7.28, 1.43, 1.79], [6.98, 8.83, 7.2], [1.47, 1.13, 3.72], [1.98, 9.0, 3.34], [7.46, 5.04, 1.79], [10.22, 3.24, 2.04], [9.79, 9.78, 9.12], [7.59, 9.14, 1.78], [7.7, 6.94, 10.43], [2.02, 3.35, 0.45], [10.63, 4.63, 10.47], [5.17, 4.04, 10.69], [2.29, 9.47, 10.76], [7.76, 3.74, 4.99], [5.61, 0.67, 7.57]]}}, "density": {"method": "The volume that VASP's r²SCAN+rVV10 gave after the learned potential's quench.", "known_error": "It was 4% from the measured density (root mean square) in 45 oxide glasses and dense films.", "g_per_cm3": 6.83}, "thermal_conductivity": {"method": "Calculated by the harmonic theory of Allen and Feldman, in r²SCAN+rVV10 without spin, by our plane-wave PAW DFT code. That relaxed the cell's atoms again at its volume, to 0.003 eV/Å, and found its force constants by perturbation theory, at 500 eV and Γ. They were interpolated to 4×4×4 wavevectors, with the long-ranged forces of the Born charges. A mode's diffusivity sums its couplings to the others by the heat flux, and we gave that sum's delta function a Gaussian's standard deviation of 0.95 meV, which is four spacings of the lower half of the modes. The modes have Bose–Einstein statistics, and the structure is frozen at every temperature. Anharmonicity, the long free paths of sound waves, any electrons' heat and a film's interfaces are left out.", "known_error": "It usually reads low, and it failed its check on films. For about 55 bulk oxide glasses at room temperature, it gave a median 0.8 of the measured value, and 0.65 to 1.1 for eight in ten. About a quarter of those were measured as diffusivities, which we multiplied by our own heat capacities. For 19 oxide and nitride films the median was 0.8 too, but that range was 0.5 to 1.6, and it predicted the changes between one laboratory's films no better than assuming none. In–Zn and In–Ga–Zn oxides read 0.45 to 0.75, and no oxide of Hf or Zr could be checked. Other temperatures are nearly unchecked, and the cold values can be much lower still, as Si₃N₄'s was at 100 K.", "cautions": ["Some of these results are doubtful; see the notes after them."], "at_300_k_w_per_m_k": 0.775, "along_x_y_and_z_at_300_k_w_per_m_k": [0.789, 0.793, 0.743], "by_temperature_w_per_m_k": {"100 K": 0.377, "150 K": 0.53, "200 K": 0.641, "250 K": 0.72, "300 K": 0.775, "400 K": 0.843, "500 K": 0.881, "600 K": 0.903}, "notes_on_the_results": {"cautions": ["In this cell, some interpolated modes away from Γ are imaginary, and are left out."]}}, "dielectric_response": {"method": "Perturbation theory in r²SCAN+rVV10 by our DFT code, on a shifted 2×2×2 mesh, with the ions' part from the harmonic modes at Γ. One soft mode can dominate that part in a cell.", "known_error": "These weren't themselves checked against measurements. In 356 oxide cells both constants were a median 2% above those of a method in VASP, whose static constant erred by about 25% against measured oxides. That one was 1.6 to 1.8 times too high for five of nine films with much La or Zr, and only 0.4 to 0.6 of the four highest measured constants, those of Nb₂O₅, SrTa₂O₆, LaLuO₃ and a bismuth borate.", "electronic_dielectric_constant": 5.19, "static_dielectric_constant": 30.4, "mean_born_charges_e": {"Bi": 4.32, "O": -2.69, "Ti": 4.56, "Zr": 5.39}}, "notes_on_the_results": {"remarks": ["1 of the 6 melts showed Bragg peaks at first, and ended amorphous only when cooled again, faster."]}, "run_times": ["r²SCAN+rVV10 relaxation, perturbation theory with a field and Allen–Feldman sums in our DFT code (104 atoms): 675 s on 16 vCPUs (AMD EPYC)."]}